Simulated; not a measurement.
{"series": "Permittivity and gap: a (hkl) superlattice of rock-salt MgO and ZnO, with 2 and 1 planes of cations in turn, stress-free", "what_changes": "the layers' plane", "about": "These values are gathered from the members' own records, and the series may have further members that aren't given here. A pair of members is compared in the methods that have both. The methods disagree on it if two put it in opposite orders, each by more than any stated margin, and it's otherwise too close to tell if one is within that margin. Signs are counted likewise. A percentage is null where the mean size is within the margin. Agreement between methods doesn't show that they're right.", "quantities": [{"quantity": "1000 over the static permittivity normal to the layers", "methods_and_checks": ["DFT in VASP at 0 K, in small ordered cells, from structures that the learned potential PET-MAD proposed. Each functional has its own relaxations. Of the checks against measurements that bear on such cells, r²SCAN+rVV10 passed 2 and missed none, as the members' records say. None was of a superlattice. Measured films of about Mg₁₃Be₃O₁₆ have a permittivity of 18 (Lee and others), nearly twice MgO's, which this method misses: r²SCAN+rVV10 gives about 9.6, against MgO's 9.5."], "members": [{"member": "(001)", "r²SCAN+rVV10": 81.5, "PBEsol": 75.3, "LDA": 81.2}, {"member": "(110)", "r²SCAN+rVV10": 82.6, "PBEsol": 75.9, "LDA": 81.8}, {"member": "(111)", "r²SCAN+rVV10": 84.5, "PBEsol": 78.0, "LDA": 84.0}], "agreement": {"margin": 0.7, "all methods": {"on_each_member's_sign": {"agree": 3, "disagree": 0}, "on_each_pair's_order": {"agree": 2, "disagree": 0, "too_close_to_tell": 1}}, "PBEsol against r²SCAN+rVV10": {"on_each_member's_sign": {"agree": 3, "disagree": 0}, "on_each_pair's_order": {"agree": 2, "disagree": 0, "too_close_to_tell": 1}, "mean_difference": -6.47, "mean_absolute_difference_as_percent_of_the_mean_size": 7.8, "mean_absolute_difference_in_changes_between_members_as_percent_of_their_mean_size": 16.7}, "LDA against r²SCAN+rVV10": {"on_each_member's_sign": {"agree": 3, "disagree": 0}, "on_each_pair's_order": {"agree": 2, "disagree": 0, "too_close_to_tell": 1}, "mean_difference": -0.533, "mean_absolute_difference_as_percent_of_the_mean_size": 0.6, "mean_absolute_difference_in_changes_between_members_as_percent_of_their_mean_size": 16.7}}}, {"quantity": "1000 over the mean static permittivity", "methods_and_checks": ["DFT in VASP at 0 K, in small ordered cells, from structures that the learned potential PET-MAD proposed. Each functional has its own relaxations. Of the checks against measurements that bear on such cells, r²SCAN+rVV10 passed 2 and missed none, as the members' records say. None was of a superlattice. Measured films of about Mg₁₃Be₃O₁₆ have a permittivity of 18 (Lee and others), nearly twice MgO's, which this method misses: r²SCAN+rVV10 gives about 9.6, against MgO's 9.5."], "members": [{"member": "(001)", "r²SCAN+rVV10": 78.7, "PBEsol": 71.9, "LDA": 77.4}, {"member": "(110)", "r²SCAN+rVV10": 78.7, "PBEsol": 71.9, "LDA": 77.6}, {"member": "(111)", "r²SCAN+rVV10": 77.5, "PBEsol": 70.5, "LDA": 76.0}], "agreement": {"margin": 0.7, "all methods": {"on_each_member's_sign": {"agree": 3, "disagree": 0}, "on_each_pair's_order": {"agree": 2, "disagree": 0, "too_close_to_tell": 1}}, "PBEsol against r²SCAN+rVV10": {"on_each_member's_sign": {"agree": 3, "disagree": 0}, "on_each_pair's_order": {"agree": 2, "disagree": 0, "too_close_to_tell": 1}, "mean_difference": -6.87, "mean_absolute_difference_as_percent_of_the_mean_size": 8.8, "mean_absolute_difference_in_changes_between_members_as_percent_of_their_mean_size": 16.7}, "LDA against r²SCAN+rVV10": {"on_each_member's_sign": {"agree": 3, "disagree": 0}, "on_each_pair's_order": {"agree": 2, "disagree": 0, "too_close_to_tell": 1}, "mean_difference": -1.3, "mean_absolute_difference_as_percent_of_the_mean_size": 1.7, "mean_absolute_difference_in_changes_between_members_as_percent_of_their_mean_size": 33.3}}}, {"quantity": "the permittivity between fields of ±1 MV/cm normal to the layers", "methods_and_checks": ["DFT in VASP at 0 K, in small ordered cells, from structures that the learned potential PET-MAD proposed. Each functional has its own relaxations. For such cells it has no check against measurements."], "members": [{"member": "(001)", "r²SCAN+rVV10": 12.3, "PBEsol": 13.3, "LDA": 12.3}, {"member": "(110)", "r²SCAN+rVV10": 12.1, "PBEsol": 13.2, "LDA": 12.2}, {"member": "(111)", "r²SCAN+rVV10": 11.8, "PBEsol": 12.9, "LDA": 11.9}], "agreement": {"margin": 0.4, "all methods": {"on_each_member's_sign": {"agree": 3, "disagree": 0}, "on_each_pair's_order": {"agree": 0, "disagree": 0, "too_close_to_tell": 3}}, "PBEsol against r²SCAN+rVV10": {"on_each_member's_sign": {"agree": 3, "disagree": 0}, "on_each_pair's_order": {"agree": 0, "disagree": 0, "too_close_to_tell": 3}, "mean_difference": 1.07, "mean_absolute_difference_as_percent_of_the_mean_size": 8.8, "mean_absolute_difference_in_changes_between_members_as_percent_of_their_mean_size": null}, "LDA against r²SCAN+rVV10": {"on_each_member's_sign": {"agree": 3, "disagree": 0}, "on_each_pair's_order": {"agree": 0, "disagree": 0, "too_close_to_tell": 3}, "mean_difference": 0.0667, "mean_absolute_difference_as_percent_of_the_mean_size": 0.6, "mean_absolute_difference_in_changes_between_members_as_percent_of_their_mean_size": null}}}, {"quantity": "the gap, in eV", "methods_and_checks": ["DFT in VASP at 0 K, in small ordered cells, from structures that the learned potential PET-MAD proposed. Each functional has its own relaxations, but for the hybrids and any G₀W₀, which are on the r²SCAN+rVV10 structures. Of the checks against measurements that bear on such cells, HSE06 passed 1 and missed none, as the members' records say. None was of a superlattice."], "members": [{"member": "(001)", "r²SCAN+rVV10": 3.16, "PBEsol": 2.36, "LDA": 2.61, "HSE06": 4.37, "dielectric-dependent hybrid": 5.23}, {"member": "(110)", "r²SCAN+rVV10": 3.66, "PBEsol": 2.83, "LDA": 3.11, "HSE06": 4.83, "dielectric-dependent hybrid": 5.74}, {"member": "(111)", "r²SCAN+rVV10": 3.92, "PBEsol": 3.07, "LDA": 3.38, "HSE06": 5.05, "dielectric-dependent hybrid": 6.0}], "agreement": {"margin": 0.02, "all methods": {"on_each_member's_sign": {"agree": 3, "disagree": 0}, "on_each_pair's_order": {"agree": 3, "disagree": 0}}, "PBEsol against r²SCAN+rVV10": {"on_each_member's_sign": {"agree": 3, "disagree": 0}, "on_each_pair's_order": {"agree": 3, "disagree": 0}, "mean_difference": -0.827, "mean_absolute_difference_as_percent_of_the_mean_size": 23.1, "mean_absolute_difference_in_changes_between_members_as_percent_of_their_mean_size": 6.6}, "LDA against r²SCAN+rVV10": {"on_each_member's_sign": {"agree": 3, "disagree": 0}, "on_each_pair's_order": {"agree": 3, "disagree": 0}, "mean_difference": -0.547, "mean_absolute_difference_as_percent_of_the_mean_size": 15.3, "mean_absolute_difference_in_changes_between_members_as_percent_of_their_mean_size": 1.3}, "HSE06 against r²SCAN+rVV10": {"on_each_member's_sign": {"agree": 3, "disagree": 0}, "on_each_pair's_order": {"agree": 3, "disagree": 0}, "mean_difference": 1.17, "mean_absolute_difference_as_percent_of_the_mean_size": 32.7, "mean_absolute_difference_in_changes_between_members_as_percent_of_their_mean_size": 10.5}, "dielectric-dependent hybrid against r²SCAN+rVV10": {"on_each_member's_sign": {"agree": 3, "disagree": 0}, "on_each_pair's_order": {"agree": 3, "disagree": 0}, "mean_difference": 2.08, "mean_absolute_difference_as_percent_of_the_mean_size": 58.0, "mean_absolute_difference_in_changes_between_members_as_percent_of_their_mean_size": 1.3}}}]}